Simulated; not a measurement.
{"material": "amorphous SiO₂/largely crystalline HfO₂ with an oxide layer of 75% Ho and 25% Gd", "family": "dipole layers between amorphous silica and largely crystalline hafnia", "design": {"dopant": "Ho", "codopant": "Gd", "share": 25}, "added_cations_1e14_per_cm2": {"Gd": 1.81, "Ho": 5.44}, "method": "Learned potentials made this structure. NEP89 quenched the two films, and PET-MAD relaxed them, and then, with every mass set to 25 u, melted the middle of the stack at 5000 K, held it at 3200 K for 4.5 ps, cooled it to 1400 K in 9 ps and then to 100 K, and relaxed it. r²SCAN in VASP at 420 eV (PAW, Γ point, dipole correction) then relaxed it for up to 12 steps, towards 0.12 eV/Å. Atoms tagged 0 stayed where the potentials put them, and those tagged 2 moved as one body. A threshold shift is the vacuum step of a blank, which is the same stack with a layer of HfO₂, less this stack's. The learned potential is poor for open 4f shells, so it melted Y in place of Gd, and only the DFT relaxation tells the two apart. There Gd is trivalent, with its 4f electrons held in the core, so their levels are left out of the gap. The learned potential is poor for open 4f shells, so it melted Y in place of Ho, and only the DFT relaxation tells the two apart. There Ho is trivalent, with its 4f electrons held in the core, so their levels are left out of the gap. Our DFT code has no PAW file of Eu, Gd or Yb with 4f in the core, so VASP calculated these cells. The undoped ones are our DFT code's.", "check_against_measurements": "This method missed its check: for six elements, differences between mean shifts were 0.32 V off, where 0.25 was allowed and predicting no change gives 0.44. That supports a large change's direction, and not its size. The other quantities are unchecked. Measured with Gd alone, in other stacks: about −0.35 V from a cap of unknown dose, though +0.11 V without the gate's silicon overlayer (Caraveo-Frescas et al., Applied Physics Letters, 2012). No measured shift was compared for Ho.", "limits": "There is no silicon channel, gate metal or fixed charge, and the layer was put at the interface by hand. The potentials have no explicit long-range electrostatics. PET-MAD's energies favour large dipoles more than r²SCAN's do, so it probably exaggerates differences between layers. The slab's free faces can set its gap. The melt's height is fixed by an assumed volume for each oxide, which the added thickness mostly repeats.", "note": "This is one small glass. Its step scatters from glass to glass by 0.6 to 1.2 V, depending on the layer, so only the mean of many is a prediction. A state's shares are of its weight inside VASP's PAW spheres, and another division would give other shares.", "caution": "Some of these results are doubtful; see the notes after them.", "zero_of_the_shifts": "The blank only adds HfO₂ to HfO₂, which should shift nothing, yet its vacuum step lies 0.26 ± 0.05 V from that of the stack with no layer, for an unknown cause. So the zero of these shifts is unsure by about that much, and those from the blank were mostly more negative than the measured ones. This layer's mean shift is negative from the blank and positive from the stack with no layer, so the calculation doesn't show which way it moves a threshold.", "threshold_shift_of_all_cells_V": {"mean": -0.245, "standard_error": 0.076, "cells": 127, "mean_from_the_stack_with_no_layer": 0.015}, "r2SCAN": {"vacuum_step_hafnia_less_silica_eV": -0.781, "slab_gap_eV": 3.931, "highest_filled_state_shares": {"O": 0.91, "Si": 0.0, "Hf": 0.08, "Ho": 0.01, "Gd": 0.01}, "lowest_empty_state_shares": {"O": 0.13, "Si": 0.0, "Hf": 0.86, "Ho": 0.0, "Gd": 0.02}, "threshold_shift_V": -0.321, "largest_force_left_eV_per_angstrom": 0.171, "dopants": {"Gd": {"effective_coordination_number": 5.49, "oxygen_bond_angstrom": 2.32, "share_of_its_oxygens_on_Si": 0.33, "share_of_its_oxygens_on_Hf": 0.83}, "Ho": {"effective_coordination_number": 5.07, "oxygen_bond_angstrom": 2.242, "share_of_its_oxygens_on_Si": 0.65, "share_of_its_oxygens_on_Hf": 0.39}}, "Si_O_Si_bridges": 40, "oxygens_on_one_Si": 16, "O_O_bonds": 0}, "structure_from_the_learned_potentials": {"cell_angstrom": [10.5, 10.5, 29.0], "elements": "O Si O Si O O Si Si O Si O Si O O O O Si O O O O Si Si O O O Si O O O O O Si O O O O Si O O O O Si O O Si Si Si O O O Si O O Si O O O O O O Si Si O O O O O Si Si Si Si O O O O O Hf O Hf O Hf O O O O Hf O O O Hf O O O Hf Hf O O O O O Hf O O O Hf O O O O O Hf Hf Hf Hf Hf Hf O O Hf O O O O Hf Hf O Hf O O Hf O Hf O O O O Hf Hf Hf O O O O Ho Ho O Gd O Ho Ho O O O O Ho O O O Gd O Ho O O", "tags": "11000111100000111010100001100110101010001001010000001100100111111111110012121112111122121221121111122122122212211212212221221212222211112212121111111111111111111111", "positions_angstrom": [[10.39, 0.369, 12.445], [4.622, 3.744, 17.84], [5.775, 4.204, 5.509], [0.482, 7.724, 6.152], [7.397, 4.171, 7.519], [2.635, 3.614, 9.951], [5.525, 8.882, 11.049], [8.259, 7.762, 14.257], [3.46, 3.983, 12.451], [7.151, 4.893, 6.072], [1.87, 5.605, 8.387], [2.647, 4.184, 8.398], [4.549, 8.046, 6.41], [10.038, 4.964, 7.384], [6.984, 2.676, 9.623], [7.444, 5.218, 10.06], [6.643, 6.533, 9.62], [0.224, 9.252, 5.608], [7.862, 7.543, 9.348], [6.677, 8.81, 7.523], [7.052, 7.076, 15.119], [1.114, 0.074, 6.06], [10.056, 5.0, 5.752], [2.691, 8.866, 8.313], [0.391, 0.531, 7.428], [0.405, 7.091, 12.426], [2.257, 3.217, 11.55], [0.072, 7.45, 7.728], [1.223, 1.496, 5.279], [10.393, 6.236, 9.996], [5.568, 3.638, 14.074], [8.544, 4.627, 5.248], [2.629, 9.125, 9.887], [0.797, 4.043, 5.272], [2.391, 1.691, 12.056], [3.434, 2.932, 5.563], [6.657, 9.657, 10.122], [5.918, 7.465, 7.041], [4.088, 4.281, 7.662], [10.306, 6.548, 5.27], [4.602, 6.876, 15.096], [8.363, 1.619, 7.614], [0.286, 5.98, 8.408], [8.401, 3.48, 11.825], [2.669, 10.062, 6.114], [7.207, 3.778, 10.8], [9.507, 0.617, 8.236], [7.537, 9.067, 8.868], [5.611, 6.534, 8.333], [2.092, 7.518, 6.1], [8.942, 9.605, 8.341], [4.738, 3.371, 6.466], [5.856, 4.222, 11.612], [9.856, 0.95, 9.818], [7.131, 2.637, 8.003], [1.788, 3.089, 7.525], [0.322, 3.764, 17.123], [5.706, 2.26, 7.236], [6.842, 6.506, 6.104], [9.733, 7.52, 14.894], [4.1, 9.428, 10.495], [4.941, 3.279, 12.585], [5.212, 2.456, 15.19], [5.733, 7.211, 10.839], [5.896, 1.004, 15.078], [2.04, 7.756, 10.502], [5.425, 8.916, 12.65], [1.678, 10.345, 10.328], [0.13, 10.458, 10.89], [0.487, 7.541, 10.915], [1.808, 2.898, 5.888], [3.081, 8.616, 6.748], [0.223, 9.299, 19.002], [1.998, 8.993, 23.748], [9.876, 4.452, 14.335], [5.499, 8.991, 23.744], [0.975, 0.866, 17.771], [0.144, 0.851, 19.614], [5.868, 0.081, 20.034], [3.749, 2.593, 23.31], [3.711, 7.852, 17.413], [3.3, 1.727, 19.444], [7.234, 5.911, 17.612], [5.829, 7.72, 19.076], [3.752, 4.063, 21.919], [7.251, 4.062, 21.928], [5.8, 7.155, 16.86], [2.007, 6.55, 23.693], [3.116, 3.145, 17.688], [0.248, 4.066, 21.932], [7.248, 2.589, 23.315], [2.083, 5.286, 20.002], [1.797, 5.79, 15.563], [8.998, 6.549, 23.7], [3.734, 6.5, 19.5], [0.313, 4.192, 19.152], [9.543, 10.322, 16.291], [8.139, 9.38, 14.238], [2.057, 0.146, 20.146], [2.002, 3.742, 23.74], [7.253, 1.336, 21.729], [2.195, 9.45, 18.198], [3.757, 6.591, 21.734], [0.241, 1.34, 21.734], [1.37, 8.708, 16.507], [5.501, 5.18, 22.216], [0.246, 9.311, 21.934], [7.252, 6.589, 21.738], [8.519, 7.891, 19.573], [3.747, 9.311, 21.928], [8.997, 3.74, 23.748], [9.977, 1.768, 16.699], [7.142, 9.441, 19.012], [3.75, 7.842, 23.321], [2.754, 7.554, 15.564], [0.248, 7.844, 23.328], [8.999, 5.181, 22.224], [3.625, 0.34, 18.144], [5.5, 1.297, 23.68], [7.249, 7.841, 23.324], [3.748, 1.336, 21.728], [0.138, 6.161, 18.277], [7.251, 9.308, 21.93], [5.5, 6.547, 23.694], [0.111, 7.49, 19.723], [0.247, 2.593, 23.318], [9.452, 2.483, 18.893], [5.5, 10.425, 22.211], [0.251, 6.592, 21.742], [8.997, 8.992, 23.752], [1.997, 10.428, 22.217], [5.496, 3.739, 23.741], [7.54, 0.09, 15.833], [7.481, 0.7, 17.847], [4.465, 5.373, 17.847], [9.058, 5.106, 20.083], [1.997, 1.301, 23.685], [8.997, 10.429, 22.218], [7.29, 6.236, 19.557], [2.002, 5.182, 22.218], [5.494, 5.432, 20.184], [8.995, 1.298, 23.691], [5.139, 2.9, 19.166], [2.491, 9.074, 14.184], [9.709, 5.345, 12.38], [9.761, 2.373, 13.401], [5.108, 1.731, 12.31], [7.23, 1.96, 19.591], [7.985, 6.922, 12.867], [2.096, 3.485, 15.683], [10.146, 5.739, 16.093], [3.637, 2.119, 14.89], [10.126, 8.9, 10.684], [8.756, 0.136, 20.114], [0.784, 3.746, 11.998], [3.67, 0.406, 13.202], [6.723, 8.961, 16.986], [5.518, 3.251, 16.582], [0.702, 1.847, 15.084], [0.267, 9.54, 14.672], [8.495, 1.906, 15.276], [5.78, 6.707, 13.259], [2.231, 7.894, 19.604], [1.479, 2.635, 19.745]]}, "structure_after_r2SCAN": {"cell_angstrom": [10.5, 10.5, 29.0], "elements": "O Si O Si O O Si Si O Si O Si O O O O Si O O O O Si Si O O O Si O O O O O Si O O O O Si O O O O Si O O Si Si Si O O O Si O O Si O O O O O O Si Si O O O O O Si Si Si Si O O O O O Hf O Hf O Hf O O O O Hf O O O Hf O O O Hf Hf O O O O O Hf O O O Hf O O O O O Hf Hf Hf Hf Hf Hf O O Hf O O O O Hf Hf O Hf O O Hf O Hf O O O O Hf Hf Hf O O O O Ho Ho O Gd O Ho Ho O O O O Ho O O O Gd O Ho O O", "tags": "11000111100000111010100001100110101010001001010000001100100111111111110012121112111122121221121111122122122212211212212221221212222211112212121111111111111111111111", "positions_angstrom": [[10.339, 0.329, 12.356], [4.503, 3.637, 17.518], [5.775, 4.204, 5.509], [0.482, 7.724, 6.152], [7.397, 4.171, 7.519], [2.651, 3.591, 9.921], [5.522, 8.9, 11.031], [8.119, 7.673, 13.959], [3.35, 3.981, 12.409], [7.151, 4.893, 6.072], [1.87, 5.605, 8.387], [2.647, 4.184, 8.398], [4.549, 8.046, 6.41], [10.038, 4.964, 7.384], [6.932, 2.666, 9.606], [7.435, 5.217, 10.015], [6.65, 6.544, 9.599], [0.224, 9.252, 5.608], [7.875, 7.54, 9.328], [6.677, 8.81, 7.523], [6.886, 6.994, 14.772], [1.114, 0.074, 6.06], [10.056, 5.0, 5.752], [2.691, 8.866, 8.313], [0.391, 0.531, 7.428], [0.387, 7.08, 12.413], [2.182, 3.18, 11.476], [0.072, 7.45, 7.728], [1.223, 1.496, 5.279], [10.406, 6.229, 9.991], [5.558, 3.595, 13.885], [8.544, 4.627, 5.248], [2.645, 9.131, 9.88], [0.797, 4.043, 5.272], [2.327, 1.665, 11.991], [3.434, 2.932, 5.563], [6.671, 9.664, 10.119], [5.918, 7.465, 7.041], [4.088, 4.281, 7.662], [10.306, 6.548, 5.27], [4.476, 6.682, 14.749], [8.363, 1.619, 7.614], [0.286, 5.98, 8.408], [8.281, 3.492, 11.78], [2.669, 10.062, 6.114], [7.113, 3.8, 10.748], [9.507, 0.617, 8.236], [7.537, 9.067, 8.868], [5.611, 6.534, 8.333], [2.092, 7.518, 6.1], [8.942, 9.605, 8.341], [4.738, 3.371, 6.466], [5.724, 4.297, 11.479], [9.849, 0.964, 9.801], [7.131, 2.637, 8.003], [1.788, 3.089, 7.525], [0.298, 3.705, 16.786], [5.706, 2.26, 7.236], [6.842, 6.506, 6.104], [9.54, 7.417, 14.68], [4.108, 9.476, 10.468], [4.84, 3.276, 12.429], [5.212, 2.376, 14.963], [5.691, 7.236, 10.758], [5.847, 0.915, 14.718], [2.071, 7.761, 10.523], [5.39, 8.874, 12.616], [1.667, 10.341, 10.269], [0.129, 10.435, 10.825], [0.513, 7.53, 10.904], [1.808, 2.898, 5.888], [3.081, 8.616, 6.748], [0.099, 9.208, 18.53], [1.864, 8.848, 23.274], [9.781, 4.401, 14.115], [5.365, 8.846, 23.27], [0.921, 0.764, 17.35], [0.021, 0.718, 19.161], [5.729, -0.061, 19.604], [3.615, 2.448, 22.837], [3.618, 7.781, 16.993], [3.153, 1.586, 18.984], [7.082, 5.793, 17.194], [5.728, 7.599, 18.647], [3.618, 3.918, 21.446], [7.117, 3.917, 21.455], [5.683, 7.065, 16.488], [1.873, 6.405, 23.219], [3.025, 3.008, 17.268], [0.114, 3.921, 21.458], [7.114, 2.444, 22.841], [1.994, 5.128, 19.564], [1.719, 5.721, 15.205], [8.864, 6.404, 23.226], [3.591, 6.374, 19.084], [0.205, 4.073, 18.784], [9.466, 10.291, 15.916], [8.043, 9.286, 13.891], [1.927, 0.0, 19.688], [1.868, 3.596, 23.266], [7.119, 1.192, 21.255], [2.095, 9.33, 17.775], [3.623, 6.446, 21.26], [0.107, 1.195, 21.26], [1.244, 8.525, 16.124], [5.367, 5.035, 21.743], [0.112, 9.166, 21.461], [7.118, 6.444, 21.264], [8.406, 7.759, 19.158], [3.613, 9.166, 21.454], [8.863, 3.595, 23.274], [9.944, 1.738, 16.328], [7.02, 9.322, 18.607], [3.616, 7.697, 22.847], [2.682, 7.476, 15.176], [0.114, 7.7, 22.854], [8.865, 5.036, 21.75], [3.533, 0.194, 17.704], [5.366, 1.152, 23.206], [7.115, 7.696, 22.851], [3.614, 1.191, 21.255], [0.015, 6.053, 17.966], [7.117, 9.164, 21.456], [5.366, 6.402, 23.22], [-0.024, 7.453, 19.322], [0.113, 2.448, 22.844], [9.362, 2.334, 18.42], [5.366, 10.28, 21.737], [0.117, 6.447, 21.269], [8.863, 8.847, 23.278], [1.863, 10.283, 21.743], [5.362, 3.594, 23.267], [7.48, -0.01, 15.492], [7.322, 0.562, 17.454], [4.297, 5.26, 17.448], [8.862, 4.897, 19.635], [1.863, 1.156, 23.211], [8.863, 10.284, 21.744], [7.172, 6.111, 19.123], [1.868, 5.037, 21.744], [5.375, 5.312, 19.727], [8.861, 1.153, 23.218], [4.938, 2.789, 18.865], [2.477, 9.051, 13.868], [9.648, 5.321, 12.231], [9.659, 2.348, 13.18], [5.024, 1.76, 12.034], [7.084, 1.879, 19.145], [7.908, 6.801, 12.58], [2.034, 3.459, 15.305], [10.137, 5.699, 15.812], [3.633, 2.079, 14.649], [10.145, 8.873, 10.629], [8.639, -0.004, 19.667], [0.69, 3.709, 11.822], [3.683, 0.382, 13.083], [6.666, 8.837, 16.585], [5.543, 3.098, 16.381], [0.658, 1.887, 14.75], [0.16, 9.405, 14.3], [8.42, 1.846, 14.962], [5.689, 6.511, 13.008], [2.096, 7.763, 19.163], [1.347, 2.498, 19.326]]}, "notes_on_the_results": {"known_limit": "Where our DFT code holds a lanthanide's 4f shell in the core, it uses pslibrary's PAW files with an added f projector. That projector was set by agreement with VASP, so a repeat in VASP isn't wholly independent. "}, "run_times": ["melt and quench of 2 cells with the learned potential PET-MAD, 64 runs (164 atoms): 2,476 to 5,236 s each on 4 vCPUs (AMD EPYC, Intel Xeon).", "r²SCAN relaxation in VASP, 128 runs (164 atoms): 1,748 to 6,874 s each on 16 vCPUs (AMD EPYC, Intel Xeon).", "HSE06 single point in VASP, 4 runs (164 atoms): 1,313 to 2,103 s each on 16 vCPUs (AMD EPYC, Intel Xeon)."]}